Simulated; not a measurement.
{"formula": "Hf5SnSb2", "space_group": "I4/mcm", "property": "optical response and colour of a metal", "method": {"name": "r²SCAN", "program": "dft", "known_error": "In our tests on 21 metals, its reflectance near 633 nm missed the measured one by 4 percentage points in the median, but by 19 to 28 in copper, TiN and AuAl₂, and in an earlier test by 38 in VN."}, "notes": ["The spectrum is that of independent particles, without local fields or spin–orbit coupling. The free electrons' damping isn't calculated, but taken as 0.1 eV. The transitions between bands are smeared by 0.1 eV, and their lifetimes, which would smooth peaks and dips, are left out.", "A reflectance is a flat surface's at normal incidence, and the colour is that of its mirror reflection in daylight. They and ε are means over polarisations. The film is free-standing and has that mean ε, and the sunlight is AM1.5G. The sphere is far smaller than the wavelength, and a value for a range is a mean over photon energy. The dip is the lowest clear local minimum from 390 to 750 nm, and its place is only rough.", "The lowest plasmon is taken as the first energy at which ε₁ rises through zero with an ε₂ under 2, or under 5 if that zero is sharp. The strongest peak of energy loss can lie far higher. Over 8 eV ε₁ often grazes zero, so the plasmon can be many eV wide, and another zero could have counted. Its energy hasn't been tested against measurement."], "values": {"unscreened_plasma_energy_of_free_electrons_eV": 2.32, "least_unscreened_plasma_energy_over_polarisations_eV": 1.85, "polarisation_of_plasmon_and_onset": "along c", "lowest_plasmon_eV": 17.86, "interband_onset_eV": null, "reflectance_percent": {"450 nm": 43, "550 nm": 46, "633 nm": 50, "650 nm": 50}, "permittivity_at_633_nm": {"ε1": 2.1, "ε2": 18}, "dip_in_reflectance": {"wavelength_nm": 400, "reflectance_percent": 40}, "interband_ε2": {"0.5 eV": 68, "0.75 eV": 37, "1 eV": 36, "1.25 eV": 31, "1.5 eV": 21, "2 eV": 17, "3 eV": 12, "5 eV": 12}, "colour_CIELAB": {"L*": 74, "a*": 3, "b*": 4, "C*": 5}, "sunlight_absorbed_by_an_opaque_piece_percent": 47, "daylight_through_a_10_nm_film_percent": 30, "width_of_hyperbolic_range_eV": 0.0, "absorption_of_a_small_sphere_in_water_um2_per_um3": {"400 to 700 nm": 15, "700 to 1350 nm": 5.8}, "mean_interband_ε2_from_800_to_2500_nm": 35}, "structure": {"cell": {"a": 11.021, "c": 5.667}, "sites": [["Hf", "4b", 0, 0.5, 0.25], ["Hf", "16k", 0.0754, 0.2242, 0], ["Sn", "4a", 0, 0, 0.25], ["Sb", "8h", 0.1653, 0.6653, 0]], "relaxed_in": "r²SCAN", "starting_structure": "a guess, made by putting other elements into another crystal's structure, and relaxing or resizing it with learned potentials"}, "ground_state": {"method": "r²SCAN", "program": "dft", "energy_above_hull_meV_per_atom": 6, "magnetic_order": "none"}, "notes_on_the_results": {"notes": ["The free electrons' plasma energy is 2.32 eV (1.9 across c and 3.1 along c). The plasmon is given for light polarised along c, where the crystal conducts best. That polarisation's ε₁ first rises through zero at 0.92 eV, but with an ε₂ of 34 that is too damped to count as a plasmon. The lowest zero that is sharp, or has little loss, is the plasmon at 17.86 eV.", "For light polarised along c, the ε₂ of the transitions between bands is already over 1 at 0.3 eV, the lowest energy that is looked at, so no onset is given. A clear window, in which it stays under 1 just above the plasmon, is looked for only where the plasmon lies under 5 eV.", "At 633 nm, depending on the polarisation, it reflects 51% across c and 47% along c, a contrast of 4 points.", "The absorption of a small sphere of it in water has no strong, clear peak between 0.5 and 5 eV, but rises to 41 μm² per μm³ by 5 eV. The sphere's plasmon needs ε₁ near −3.5 and a small ε₂.", "From 4.34 eV to 5.59 eV, ε₁ is negative for one polarisation and positive for another, and that is the widest of several such stretches. But to count as hyperbolic it has to be larger in size than ε₂ in both, and no such range is 0.05 eV wide. Within that stretch it comes nearest at 4.84 eV, where ε is 2.8 + 12i across c and −2.2 + 11i along c."]}, "run_times": {"this_property": ["r²SCAN single point with independent-particle optics (16 atoms, 160 k-points, 80-point k-mesh for the optics, 323 bands, k·p interpolation between the k-points): 2.3 min on 4 vCPUs (AMD EPYC)."]}}